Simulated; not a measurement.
{"formula": "RbCl", "space_group": "Fm-3m", "property": "a first look at the mean thermal expansion and, from orthorhombic up, each axis's", "method": {"name": "quasi-harmonic phonons in a learned potential, starting from the crystal as relaxed in r²SCAN+rVV10", "program": "the learned potential PET-OMat", "settings": {"potential": "PET-OMat"}, "run_in": "PET-OMat", "by_quantity": ["bulk modulus: PET-OMat, Reuss's bound at 300 K, on a structure that the potential relaxed and DFT didn't", "Grüneisen parameter, linear thermal expansion: PET-OMat, quasi-harmonic to first order, on a structure that the potential relaxed and DFT didn't, at 300 K", "heat capacity: PET-OMat, quasi-harmonic to first order, at constant pressure, on a structure that the potential relaxed and DFT didn't, at 300 K"], "in_general": "The potential, not DFT, relaxes the crystal, whose phonons are calculated with it pulled and pushed. Grüneisen's relation gives the expansion, at the volume of 0 K. A potential's phonons can change erratically with strain. Which axis expands most is often wrong. The potential gives the forces and stresses. Our own scripts relax the crystal and take its compliance and force constants by finite differences, phonopy interpolates those, and the scripts sum over the modes.", "caveats": ["This first-order formula was chosen here over the full quasi-harmonic one because it matched measured expansions better, and this crystal may have been among those compared."]}, "notes": ["Thermal expansion, quasi-harmonic to first order, in the learned potential PET-OMat, which learned PBE. The potential itself relaxed the crystal, to 37.62 Å³ per atom, and every value here is for that structure, which DFT didn't relax. The phonons are on a dense mesh, with the crystal pulled and pushed a little. It leaves out electrons, spins, defects, melting and other changes of phase, and any anharmonicity beyond the modes' shift with strain."], "structure": {"cell": {"a": 6.547}, "sites": [["Rb", "4a", 0, 0, 0], ["Cl", "4b", 0.5, 0.5, 0.5]], "relaxed_in": "r²SCAN+rVV10", "starting_structure": "a measured one from the Crystallography Open Database"}, "values": {"mean_linear_thermal_expansion_at_300_K_by_a_learned_potential_in_10⁻⁶/K": 43.3, "mean_linear_thermal_expansion_from_300_to_1000_K_by_a_learned_potential_in_10⁻⁶/K": null, "mean_Grüneisen_parameter_at_300_K_by_a_learned_potential": 1.64, "thermal_pressure_coefficient_at_300_K_by_a_learned_potential_in_MPa/K": 1.76, "Reuss_bulk_modulus_at_300_K_by_a_learned_potential_in_GPa": "12.1 (and 14.0 at 0 K without vibrations)", "heat_capacity_at_constant_pressure_at_300_K_by_a_learned_potential_in_J/(K·mol_of_atoms)": 26.1, "thermal_expansion_along_a_at_300_K_by_a_learned_potential_in_10⁻⁶/K": 43.3, "thermal_expansion_along_b_at_300_K_by_a_learned_potential_in_10⁻⁶/K": 43.3, "thermal_expansion_along_c_at_300_K_by_a_learned_potential_in_10⁻⁶/K": 43.3}, "notes_on_the_results": {"notes": ["At 300 K the mean linear coefficient is 43.3 × 10⁻⁶/K. The mean coefficient is 38.0 at 100 K, 42.4 at 200 K and 43.6 at 400 K. By 500 K its mean length has changed by over 1.7%, beyond which this first-order theory isn't trusted. At face value, and if the crystal stays solid, it gives an average of 43.8 from 300 to 1000 K, which isn't counted as a result. The modes and the stiffness are kept as at 0 K, so a real crystal's coefficient usually rises further when hot.", "At 300 K the coefficient is the mean Grüneisen parameter, 1.64, times the heat capacity, 1.07 J/(K cm³), over three times the bulk modulus, 13.6 GPa by Reuss's bound, all at the volume that zero-point motion gives at 0 K. The first two multiply to the thermal pressure coefficient, by which the pressure rises at fixed volume: 1.76 MPa/K.", "The lower half of the modes, at 57 cm⁻¹ on average and with 87% of their kinetic energy on Rb, have a Grüneisen parameter of 1.18, and add 15.7 × 10⁻⁶/K to the mean coefficient. For the upper half (111 cm⁻¹, 87% on Cl) those are 2.11 and 27.6.", "Zero-point motion changes the static crystal's volume by +0.85%, and warming to 300 K by a further +3.22%. That takes the bulk modulus from the static crystal's 14.0 GPa to 12.1. The heat capacity at 300 K is 24.6 J/(K·mol of atoms) at constant volume, and 26.1 at constant pressure."]}, "run_times": {"this_calculation": ["The learned potential PET-OMat, relaxation (2 atoms): 10 s on 4 vCPUs (AMD EPYC).", "The learned potential PET-OMat, relaxation, and quasi-harmonic phonons in supercells (2-atom unit cell): 34 s on 4 vCPUs (AMD EPYC).", "Together these used 2.9 vCPU-minutes."]}}